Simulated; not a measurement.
{"material": "amorphous SiO₂/largely crystalline HfO₂ with an oxide layer of 50% Al and 50% Ra", "family": "dipole layers between amorphous silica and largely crystalline hafnia", "design": {"dopant": "Ra", "codopant": "Al", "share": 50}, "added_cations_1e14_per_cm2": {"Al": 3.63, "Ra": 3.63}, "method": "Learned potentials made this structure. NEP89 quenched the two films, and PET-MAD relaxed them, and then, with every mass set to 25 u, melted the middle of the stack at 5000 K, held it at 3200 K for 4.5 ps, cooled it to 1400 K in 9 ps and then to 100 K, and relaxed it. r²SCAN at 500 eV (PAW, Γ point, dipole correction) then relaxed it for up to 12 steps, towards 0.12 eV/Å. Atoms tagged 0 stayed where the potentials put them, and those tagged 2 moved as one body. The undoped stacks' and crystalline oxides' values were calculated beforehand in the DFT code, with the same PAW files. A threshold shift is the vacuum step of a blank, which is the same stack with a layer of HfO₂, less this stack's.", "check_against_measurements": "This method missed its check: for six elements, differences between mean shifts were 0.32 V off, where 0.25 was allowed and predicting no change gives 0.44. That supports a large change's direction, and not its size. The other quantities are unchecked. Measured with Al alone, in other stacks: +40 mV for each 10¹⁴/cm² (Suarez-Segovia et al., IEEE Electron Device Letters), and +0.12 V for 0.56 nm of its oxide (Zheng et al., IEEE Transactions on Electron Devices, 2022). No measured shift was compared for Ra.", "limits": "There is no silicon channel, gate metal or fixed charge, and the layer was put at the interface by hand. The potentials have no explicit long-range electrostatics. PET-MAD's energies favour large dipoles more than r²SCAN's do, so it probably exaggerates differences between layers. The slab's free faces can set its gap. The melt's height is fixed by an assumed volume for each oxide, which the added thickness mostly repeats.", "note": "This is one small glass. Its step scatters from glass to glass by 0.6 to 1.2 V, depending on the layer, so only the mean of many is a prediction. A state's shares are as the DFT code divides it among the atoms, and another division would give other shares.", "zero_of_the_shifts": "The blank only adds HfO₂ to HfO₂, which should shift nothing, yet its vacuum step lies 0.26 ± 0.05 V from that of the stack with no layer, for an unknown cause. So the zero of these shifts is unsure by about that much, and those from the blank were mostly more negative than the measured ones.", "threshold_shift_of_all_cells_V": {"mean": -0.494, "standard_error": 0.077, "cells": 127, "mean_from_the_stack_with_no_layer": -0.227}, "r2SCAN": {"vacuum_step_hafnia_less_silica_eV": -0.782, "slab_gap_eV": 4.401, "highest_filled_state_shares": {"Si": 0.0, "O": 0.95, "Hf": 0.05, "Ra": 0.0, "Al": 0.0}, "lowest_empty_state_shares": {"Si": 0.23, "O": 0.64, "Hf": 0.08, "Ra": 0.04, "Al": 0.02}, "threshold_shift_V": -0.997, "largest_force_left_eV_per_angstrom": 0.975, "dopants": {"Al": {"effective_coordination_number": 3.8, "oxygen_bond_angstrom": 1.753, "share_of_its_oxygens_on_Si": 0.43, "share_of_its_oxygens_on_Hf": 0.57}, "Ra": {"effective_coordination_number": 6.25, "oxygen_bond_angstrom": 2.792, "share_of_its_oxygens_on_Si": 0.13, "share_of_its_oxygens_on_Hf": 0.83}}, "Si_O_Si_bridges": 44, "oxygens_on_one_Si": 8, "O_O_bonds": 0}, "structure_from_the_learned_potentials": {"cell_angstrom": [10.5, 10.5, 29.0], "elements": "Si O O Si O O O O O O O O O O Si O O O O Si O Si O Si O O O Si O O Si O Si Si O O O O O Si O O Si Si Si Si Si O O O O O O Si Si O O O Si Si Si Si O O O O O O Si Si O O O O O Hf O O Hf Hf O O O Hf Hf O Hf O Hf O O Hf O O O O O O O O O O Hf Hf O Hf O Hf Hf Hf O O Hf O O O O O O O O Hf O O O O O O Hf O O Hf O Hf Hf O Hf O Hf Hf Hf O O O O Ra O Ra O Ra Al Ra O O O Al O Al O O Al O", "tags": "011000001100101101111111010100100110011011101011111001101100001100000110122221121212221222111222221221211121111121112211121121211222111122212122111111111111111111", "positions_angstrom": [[5.218, 5.362, 7.844], [1.762, 4.807, 12.507], [8.244, 3.605, 9.201], [4.324, 3.213, 5.955], [1.137, 1.319, 5.771], [6.629, 0.207, 5.974], [0.399, 10.289, 7.925], [4.559, 6.758, 7.285], [10.425, 7.071, 12.126], [2.502, 0.32, 11.614], [2.836, 3.386, 5.313], [2.194, 7.564, 6.501], [0.712, 9.464, 10.131], [7.838, 1.337, 8.091], [1.321, 3.191, 9.174], [8.355, 6.218, 9.38], [4.456, 1.588, 6.084], [8.856, 8.799, 9.357], [4.36, 4.454, 11.598], [7.419, 4.194, 13.312], [5.501, 5.288, 9.456], [4.92, 9.388, 9.112], [4.784, 10.112, 10.512], [5.757, 4.257, 10.722], [0.028, 6.51, 5.353], [7.956, 0.948, 13.214], [10.154, 7.907, 7.506], [9.012, 7.922, 12.344], [5.563, 3.87, 5.079], [4.366, 4.037, 7.378], [1.09, 0.445, 10.816], [4.326, 9.26, 6.133], [7.028, 4.199, 5.781], [9.172, 4.875, 8.906], [8.616, 7.748, 13.928], [3.38, 8.829, 8.497], [7.637, 2.713, 5.989], [6.233, 8.292, 9.245], [2.556, 3.905, 9.945], [1.472, 2.885, 6.05], [2.422, 6.464, 11.0], [8.194, 1.198, 10.615], [7.725, 7.696, 9.764], [0.607, 7.782, 6.183], [1.446, 6.494, 12.356], [0.201, 0.11, 6.304], [8.894, 0.582, 11.942], [4.996, 4.464, 18.118], [8.96, 3.674, 13.366], [6.929, 4.68, 11.812], [4.16, 8.99, 12.663], [1.792, 2.91, 7.641], [9.182, 0.542, 5.992], [2.833, 4.859, 11.193], [7.557, 2.175, 9.479], [9.522, 5.233, 7.402], [6.116, 2.752, 10.117], [1.116, 1.711, 9.796], [10.381, 8.952, 8.738], [7.81, 1.194, 6.489], [5.103, 0.162, 6.525], [3.623, 8.076, 7.072], [0.12, 4.288, 9.453], [9.143, 9.489, 12.102], [5.194, 0.178, 8.133], [0.514, 9.245, 5.469], [6.644, 5.122, 7.076], [0.252, 3.848, 5.577], [9.777, 5.136, 5.815], [4.056, 10.41, 11.912], [6.294, 3.181, 13.832], [8.309, 4.967, 5.093], [2.046, 9.851, 17.908], [5.378, 8.392, 22.096], [5.379, 5.673, 21.912], [1.881, 6.928, 23.493], [1.88, 5.674, 21.912], [3.646, 4.466, 20.267], [8.054, 8.015, 18.279], [5.376, 1.672, 23.485], [3.591, 9.678, 20.292], [3.626, 0.379, 23.85], [6.311, 6.937, 17.129], [7.127, 9.51, 22.382], [0.128, 4.265, 22.399], [1.875, 3.147, 22.103], [3.866, 8.087, 14.304], [7.125, 2.82, 23.919], [8.875, 1.672, 23.488], [8.878, 3.151, 22.106], [1.54, 2.197, 18.944], [3.341, 3.29, 18.599], [8.916, 4.693, 18.014], [7.127, 8.074, 23.916], [1.871, 0.424, 21.898], [8.882, 5.679, 21.918], [8.875, 0.425, 21.899], [1.88, 8.394, 22.095], [0.009, 4.454, 20.107], [0.126, 2.819, 23.921], [5.376, 0.422, 21.898], [7.081, 6.799, 19.59], [3.628, 4.262, 22.392], [0.078, 3.506, 18.15], [8.546, 9.9, 17.954], [4.704, 8.017, 17.477], [3.629, 8.076, 23.914], [5.419, 5.543, 19.783], [5.426, 0.264, 19.825], [8.731, 5.49, 19.825], [5.143, 9.962, 17.859], [5.506, 8.749, 15.453], [5.379, 6.926, 23.494], [6.165, 0.998, 15.35], [3.859, 2.278, 16.737], [1.89, 4.484, 17.715], [7.125, 0.378, 23.854], [3.631, 5.631, 23.867], [3.038, 7.591, 16.411], [8.555, 7.501, 16.373], [9.438, 1.869, 18.398], [3.629, 9.511, 22.378], [0.146, 10.092, 20.172], [7.078, 4.355, 20.272], [7.129, 5.631, 23.872], [5.04, 6.441, 14.432], [8.879, 8.397, 22.104], [9.608, 7.225, 19.109], [8.723, 0.473, 19.656], [5.378, 3.146, 22.1], [0.136, 5.632, 23.875], [1.875, 1.672, 23.486], [7.165, 9.557, 20.196], [4.515, 0.513, 16.214], [6.82, 7.112, 15.176], [0.045, 5.844, 14.955], [0.13, 9.513, 22.38], [0.123, 0.378, 23.855], [8.881, 6.929, 23.5], [1.996, 0.358, 19.673], [7.128, 4.265, 22.397], [7.651, 5.25, 14.637], [3.626, 2.82, 23.916], [0.133, 8.075, 23.914], [7.753, 7.517, 11.406], [2.905, 4.688, 15.191], [10.479, 0.982, 11.927], [1.7, 6.791, 19.557], [3.949, 1.585, 19.483], [6.97, 3.102, 17.296], [6.301, 1.453, 13.644], [9.531, 0.591, 15.66], [2.17, 7.156, 13.632], [4.319, 7.142, 19.153], [0.423, 8.76, 15.653], [9.9, 7.417, 15.247], [10.104, 3.265, 16.028], [9.539, 4.446, 14.85], [3.07, 9.926, 15.278], [6.917, 1.507, 19.394], [1.947, 9.059, 16.385], [4.878, 0.985, 12.771]]}, "structure_after_r2SCAN": {"cell_angstrom": [10.5, 10.5, 29.0], "elements": "Si O O Si O O O O O O O O O O Si O O O O Si O Si O Si O O O Si O O Si O Si Si O O O O O Si O O Si Si Si Si Si O O O O O O Si Si O O O Si Si Si Si O O O O O O Si Si O O O O O Hf O O Hf Hf O O O Hf Hf O Hf O Hf O O Hf O O O O O O O O O O Hf Hf O Hf O Hf Hf Hf O O Hf O O O O O O O O Hf O O O O O O Hf O O Hf O Hf Hf O Hf O Hf Hf Hf O O O O Ra O Ra O Ra Al Ra O O O Al O Al O O Al O", "tags": "011000001100101101111111010100100110011011101011111001101100001100000110122221121212221222111222221221211121111121112211121121211222111122212122111111111111111111", "positions_angstrom": [[5.218, 5.362, 7.844], [1.557, 4.565, 12.344], [8.218, 3.588, 9.212], [4.324, 3.213, 5.955], [1.137, 1.319, 5.771], [6.629, 0.207, 5.974], [0.399, 10.289, 7.925], [4.559, 6.758, 7.285], [10.125, 6.762, 11.941], [2.437, 0.387, 11.511], [2.836, 3.386, 5.313], [2.194, 7.564, 6.501], [0.704, 9.413, 10.113], [7.838, 1.337, 8.091], [1.24, 3.135, 9.153], [8.319, 6.221, 9.326], [4.456, 1.588, 6.084], [8.832, 8.799, 9.312], [4.233, 4.393, 11.523], [7.153, 3.941, 13.168], [5.459, 5.288, 9.44], [4.9, 9.403, 9.125], [4.775, 10.075, 10.566], [5.641, 4.216, 10.68], [0.028, 6.51, 5.353], [7.769, 0.628, 13.054], [10.154, 7.907, 7.506], [8.798, 7.712, 12.286], [5.563, 3.87, 5.079], [4.366, 4.037, 7.378], [0.994, 0.416, 10.786], [4.326, 9.26, 6.133], [7.028, 4.199, 5.781], [9.136, 4.866, 8.902], [8.315, 7.399, 13.807], [3.38, 8.829, 8.497], [7.637, 2.713, 5.989], [6.2, 8.316, 9.136], [2.519, 3.745, 9.895], [1.472, 2.885, 6.05], [2.2, 6.297, 10.912], [8.137, 1.086, 10.558], [7.673, 7.705, 9.676], [0.607, 7.782, 6.183], [1.149, 6.23, 12.218], [0.201, 0.11, 6.304], [8.805, 0.362, 11.861], [4.422, 3.831, 17.679], [8.686, 3.418, 13.169], [6.775, 4.677, 11.754], [3.556, 8.564, 12.266], [1.792, 2.91, 7.641], [9.182, 0.542, 5.992], [2.7, 4.732, 11.122], [7.529, 2.149, 9.486], [9.522, 5.233, 7.402], [6.065, 2.721, 10.067], [0.917, 1.676, 9.756], [10.381, 8.952, 8.738], [7.81, 1.194, 6.489], [5.103, 0.162, 6.525], [3.623, 8.076, 7.072], [0.089, 4.276, 9.436], [9.144, 9.27, 12.097], [5.194, 0.178, 8.133], [0.514, 9.245, 5.469], [6.644, 5.122, 7.076], [0.252, 3.848, 5.577], [9.777, 5.136, 5.815], [3.827, 10.109, 11.89], [6.034, 2.821, 13.4], [8.309, 4.967, 5.093], [1.795, 8.887, 17.688], [4.887, 7.563, 21.711], [4.889, 4.844, 21.527], [1.391, 6.099, 23.108], [1.39, 4.845, 21.527], [3.172, 3.6, 19.908], [7.382, 7.482, 18.147], [4.885, 0.843, 23.1], [3.238, 8.853, 19.797], [3.136, -0.45, 23.465], [5.599, 7.01, 16.934], [6.636, 8.681, 21.997], [-0.362, 3.436, 22.014], [1.385, 2.318, 21.718], [3.564, 7.7, 14.028], [6.634, 1.99, 23.534], [8.384, 0.843, 23.103], [8.387, 2.322, 21.722], [1.087, 1.318, 18.379], [2.882, 2.513, 18.181], [8.558, 4.117, 17.633], [6.636, 7.245, 23.531], [1.381, -0.405, 21.514], [8.391, 4.85, 21.533], [8.384, -0.404, 21.514], [1.389, 7.565, 21.71], [-0.52, 3.69, 19.779], [-0.365, 1.99, 23.536], [4.886, -0.408, 21.513], [6.47, 5.998, 19.204], [3.137, 3.433, 22.007], [-0.367, 2.818, 17.828], [8.079, 9.301, 17.674], [3.798, 7.686, 17.732], [3.139, 7.247, 23.529], [4.848, 4.76, 19.414], [4.98, -0.254, 19.464], [8.194, 4.805, 19.452], [4.691, 9.544, 17.494], [5.326, 8.545, 14.736], [4.888, 6.097, 23.11], [6.165, 0.689, 15.238], [3.591, 1.537, 16.419], [1.443, 3.752, 17.465], [6.634, -0.451, 23.47], [3.141, 4.802, 23.482], [2.742, 7.039, 16.119], [8.04, 6.938, 16.267], [8.943, 1.253, 18.112], [3.138, 8.682, 21.993], [-0.305, 9.398, 19.782], [6.575, 3.593, 19.879], [6.638, 4.802, 23.487], [4.68, 6.035, 14.243], [8.388, 7.568, 21.719], [8.954, 6.615, 18.953], [8.281, -0.162, 19.305], [4.888, 2.317, 21.715], [-0.355, 4.803, 23.49], [1.384, 0.843, 23.101], [6.631, 8.81, 19.789], [4.383, -0.096, 15.673], [6.336, 6.818, 15.069], [-0.321, 5.371, 14.953], [-0.361, 8.684, 21.995], [-0.367, -0.452, 23.47], [8.39, 6.1, 23.115], [1.546, -0.38, 19.324], [6.637, 3.436, 22.012], [7.287, 4.844, 14.579], [3.135, 1.991, 23.531], [-0.358, 7.246, 23.529], [7.536, 7.524, 11.285], [2.533, 4.36, 15.075], [10.366, 0.843, 11.898], [1.051, 5.966, 19.185], [3.361, 0.895, 19.342], [6.559, 2.585, 16.999], [6.163, 1.113, 13.534], [9.052, 0.005, 15.525], [1.756, 6.854, 13.559], [3.659, 6.327, 19.024], [-0.023, 8.232, 15.535], [9.425, 6.905, 15.189], [9.702, 2.662, 15.767], [9.156, 3.998, 14.778], [2.69, 9.382, 15.036], [6.499, 0.889, 19.185], [1.579, 8.412, 16.045], [4.602, 0.39, 13.106]]}, "run_times": ["melt and quench of 2 cells with the learned potential PET-MAD, 64 runs (162 atoms): 1,942 to 4,843 s each on 4 vCPUs (AMD EPYC, Intel Xeon).", "r²SCAN relaxation, 128 runs (162 atoms): 213 to 3,487 s each on 16 vCPUs (AMD EPYC, Intel Xeon).", "HSE06 single point, 4 runs (162 atoms): 489 to 642 s each on 16 vCPUs (AMD EPYC)."]}